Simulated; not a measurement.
{"material": "amorphous Sn₇₉Ga₂₁ oxide", "nominal_atomic_percent": {"Ga": 7.25, "O": 65.46, "Sn": 27.29}, "how_its_cells_were_made": "The learned potential PET-MAD-S 1.6 cooled 6 melts of about 100 atoms (starting temperature 3200 to 3500 K) at 71 to 78 K/ps, with its pressure corrected to DFT's, to 45% of their starting temperature, and then to 300 K in a few ps. VASP, in r²SCAN+rVV10 without spin, then relaxed each glass's atoms and volume at 0 K. Springs kept the hot anions from pairing. So fast a quench leaves more disorder than a real glass has, and the composition may really crystallise or unmix.", "cells": 6, "density": {"method": "The volume that VASP's r²SCAN+rVV10 gave after the learned potential's quench.", "known_error": "It was 4% from the measured density (root mean square) in 45 oxide glasses and dense films.", "g_per_cm3": 6.44}, "thermal_conductivity": {"method": "Calculated by the harmonic theory of Allen and Feldman, in r²SCAN+rVV10 without spin, by our plane-wave PAW DFT code. That relaxed each cell's atoms again at its volume, to 0.003 eV/Å, and found its force constants by perturbation theory, at 500 eV and Γ. They were interpolated to 4×4×4 wavevectors, with the long-ranged forces of the Born charges. A mode's diffusivity sums its couplings to the others by the heat flux, and we gave that sum's delta function a Gaussian's standard deviation of 1.1 to 1.2 meV, which is four spacings of the lower half of the modes. The modes have Bose–Einstein statistics, and the structure is frozen at every temperature. Anharmonicity, the long free paths of sound waves, any electrons' heat and a film's interfaces are left out.", "known_error": "It usually reads low, and it failed its check on films. For about 55 bulk oxide glasses at room temperature, it gave a median 0.8 of the measured value, and 0.65 to 1.1 for eight in ten. About a quarter of those were measured as diffusivities, which we multiplied by our own heat capacities. For 19 oxide and nitride films the median was 0.8 too, but that range was 0.5 to 1.6, and it predicted the changes between one laboratory's films no better than assuming none. In–Zn and In–Ga–Zn oxides read 0.45 to 0.75, and no oxide of Hf or Zr could be checked. Other temperatures are nearly unchecked, and the cold values can be much lower still, as Si₃N₄'s was at 100 K.", "numerical_tests": "In tests on three to fourteen oxide cells each, other k-points, a higher cutoff or HSE06 moved the value at 300 K by under 2%. Twice the atoms moved Al₂O₃'s by 2%, and SiO₂'s by −1 ± 8%. VASP's force constants, with our own sum, agreed within 3% in two cells.", "cautions": ["Some of these results are doubtful; see the notes after them."], "at_300_k_w_per_m_k": 0.853, "its_standard_error_over_the_cells": 0.02, "by_cell_at_300_k_w_per_m_k": {"1": 0.899, "2": 0.783, "3": 0.915, "4": 0.78, "5": 0.874, "6": 0.87}, "thermal_diffusivity_at_300_k_mm2_per_s": 0.34, "by_temperature_w_per_m_k": {"100 K": 0.447, "150 K": 0.605, "200 K": 0.717, "250 K": 0.797, "300 K": 0.853, "400 K": 0.923, "500 K": 0.962, "600 K": 0.985}, "notes_on_the_results": {"cautions": ["In cell 3, some interpolated modes away from Γ are imaginary, and are left out."]}}, "minimum_thermal_conductivity": {"method": "Cahill and Pohl's formula, for comparison, with the speeds of sound from Voigt's averages of VASP's r²SCAN+rVV10 elastic constants. For those a learned potential proposed how the ions follow a strain.", "known_error": "For about 75 oxides and nitrides, the value at 300 K was a median 1.0 times the measured one, and 0.7 to 1.6 for eight in ten. Such cells' Young's moduli average about a fifth under the measured ones, so the speeds are probably a tenth low.", "longitudinal_and_transverse_speeds_km_per_s": [5.4, 2.81], "at_300_k_w_per_m_k": 1.0, "at_high_temperature_w_per_m_k": 1.1}, "thermodynamics": {"method": "Our harmonic sums over the same r²SCAN+rVV10 modes of our DFT code, at constant volume.", "known_error": "They weren't checked against measurements. They leave out anharmonicity, expansion, the glass transition and the configurational entropy.", "heat_capacity_j_per_g_k": {"100 K": 0.158, "150 K": 0.24, "200 K": 0.305, "250 K": 0.354, "300 K": 0.39, "400 K": 0.436, "500 K": 0.463, "600 K": 0.479}, "vibrational_entropy_at_300_k_j_per_k_and_mole_of_atoms": 19.2, "zero_point_energy_mev_per_atom": 69.6}, "vibrations": {"method": "Our sums over the same harmonic r²SCAN+rVV10 modes and Allen–Feldman diffusivities of our DFT code, with the cells pooled. A participation ratio is 1 where all atoms share a mode's energy equally.", "known_error": "They weren't checked against measurements. In four cells of various glasses, VASP's wavenumbers agreed within about 5 cm⁻¹ (root mean square). So small a cell describes the lowest band poorly, and overstates a localised mode's participation ratio.", "columns": ["per cent of the modes", "their mean diffusivity in mm²/s", "per cent of the conductivity at 300 K", "their mean participation ratio at Γ", "per cent of the infrared intensity at Γ, by the Born charges of every cell"], "by_wavenumber_per_cm": {"0 to 50": [1.2, 1.151, 5.4, 0.16, 0.1], "50 to 100": [6.4, 0.563, 14.0, 0.27, 0.9], "100 to 150": [9.7, 0.451, 16.7, 0.31, 1.7], "150 to 200": [9.6, 0.41, 14.7, 0.37, 3.8], "200 to 250": [9.4, 0.342, 11.4, 0.39, 6.0], "250 to 300": [8.5, 0.277, 8.0, 0.38, 8.6], "300 to 350": [6.7, 0.236, 5.1, 0.35, 9.3], "350 to 400": [5.6, 0.219, 3.7, 0.29, 9.3], "400 to 450": [5.5, 0.229, 3.5, 0.27, 8.9], "450 to 500": [6.5, 0.262, 4.4, 0.27, 13.4], "500 to 550": [6.4, 0.275, 4.2, 0.28, 12.3], "550 to 600": [5.5, 0.269, 3.2, 0.26, 9.0], "600 to 650": [5.4, 0.243, 2.6, 0.23, 6.0], "650 to 700": [4.8, 0.214, 1.8, 0.2, 4.7], "700 to 750": [4.1, 0.153, 1.0, 0.15, 2.8], "750 to 800": [3.1, 0.082, 0.4, 0.09, 1.8], "800 to 850": [1.5, 0.029, 0.1, 0.04, 1.1], "850 to 900": [0.1, 0.003, 0.0, 0.02, 0.1], "900 to 950": [0.1, 0.007, 0.0, 0.01, 0.1]}}, "dielectric_response": {"method": "Perturbation theory in r²SCAN+rVV10 by our DFT code, on a shifted 2×2×2 mesh, with the ions' part from the harmonic modes at Γ. One soft mode can dominate that part in a cell, so these are medians over every cell.", "known_error": "These weren't themselves checked against measurements. In 356 oxide cells both constants were a median 2% above those of a method in VASP, whose static constant erred by about 25% against measured oxides. That one was 1.6 to 1.8 times too high for five of nine films with much La or Zr, and only 0.4 to 0.6 of the four highest measured constants, those of Nb₂O₅, SrTa₂O₆, LaLuO₃ and a bismuth borate.", "electronic_dielectric_constant": 4.3, "static_dielectric_constant": 15.3, "mean_born_charges_e": {"Ga": 3.16, "O": -2.08, "Sn": 4.15}}, "run_times": ["r²SCAN+rVV10 relaxation, perturbation theory with a field and Allen–Feldman sums in our DFT code, 6 runs (96 to 104 atoms): 560 to 889 s each on 16 vCPUs (AMD EPYC)."]}